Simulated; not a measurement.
{"formula": "K2YNpSe4", "space_group": "P2/m", "property": "electric field gradients and quadrupole couplings", "method": {"name": "r²SCAN+rVV10", "program": "dft", "known_error": "In our tests on 74 crystals, none a known magnet or with a U, 83 quadrupole couplings lay typically 10% from the measured ones, but small ones can be far off, and in four salts with nearly degenerate d orbitals Fe's Mössbauer splittings were mostly 1.6 to 3 times too large."}, "notes": ["The gradients are for atoms at rest. Vzz is the tensor's principal value of largest size. A coupling is the size of eQVzz/h, for the isotope's tabulated quadrupole moment Q (Stone, IAEA, INDC(NDS)-0833, 2021). A site's number counts its element's sites in the structure's order.", "Spin–orbit coupling is left out, which can move the gradients at and beside Np. In our tests it moved some heavy elements' by next to nothing, and Bi's in Bi₂Se₃ by over half.", "The gradients are those of the magnetic state, whose order, uneven filling of the orbitals or slight distortion can give a site a gradient or an asymmetry that the structure's symmetry forbids. Where it makes a site's atoms differ, the largest is given. An NQR line leaves out the hyperfine field of that order, which would split it.", "The remaining notes are on the crystal's structure and ground state.", "A partly filled 5f shell has several states in r²SCAN, and a calculation can end in one that is up to 0.1 eV per atom above the lowest, with another gap and another ranking of the magnetic orders.", "The ground state's moments on neptunium are the spins alone, without the orbital moments that spin–orbit coupling brings. The real moments on neptunium, and their order, may be quite different, or they may vanish.", "r²SCAN puts the filled 5f levels of neptunium too high and the empty ones too low, so the real gap may be much wider than r²SCAN's.", "The ground state's two gaps alone don't show whether spin–orbit coupling has inverted the bands.", "With spin–orbit coupling a gap in r²SCAN+rVV10 is usually too narrow, unless the bands are inverted, so it needn't be nearer the real one than the gap without.", "r²SCAN+rVV10 can choose the wrong magnetic order, or give one to a crystal that really has none."], "caution": "Some of these results are doubtful; see the notes after them.", "structure": {"cell": {"a": 7.346, "b": 4.241, "c": 7.948, "beta": 107.98}, "sites": [["K", "1a", 0, 0, 0], ["K", "1e", 0.5, 0.5, 0], ["Y", "1f", 0, 0.5, 0.5], ["Np", "1g", 0.5, 0, 0.5], ["Se", "2m", 0.2307, 0, 0.7093], ["Se", "2n", 0.257, 0.5, 0.2885]], "relaxed_in": "r²SCAN+rVV10", "starting_structure": "a calculated one from the Alexandria database"}, "values": {"sites": {"K1": {"Vzz_1e21_V_per_m2": -1.37, "asymmetry": 0.05, "Vzz_axis": "at 46° to its shortest bond (to Se)", "isotope": "39K", "quadrupole_coupling_size_MHz": 2.0, "highest_NQR_line_MHz": 0.999}, "K2": {"Vzz_1e21_V_per_m2": -1.19, "asymmetry": 0.08, "Vzz_axis": "at 47° to its shortest bond (to Se)", "isotope": "39K", "quadrupole_coupling_size_MHz": 1.73, "highest_NQR_line_MHz": 0.867}, "Y": {"Vzz_1e21_V_per_m2": 1.28, "asymmetry": 0.02}, "Np": {"Vzz_1e21_V_per_m2": null}, "Se1": {"Vzz_1e21_V_per_m2": -2.65, "asymmetry": 0.6}, "Se2": {"Vzz_1e21_V_per_m2": 1.97, "asymmetry": 0.99}}}, "ground_state": {"method": "r²SCAN+rVV10", "program": "dft", "energy_above_hull_meV_per_atom": 3, "magnetic_order": "ferromagnetic", "kind_of_order_is_decided_in_this_method": false}, "notes_on_the_results": {"notes": ["In 10²¹ V/m², Vzz comes out as +9.02 (asymmetry 0.17) at Np. That isn't given as a value, since the f shell may be partly filled, and this calculation can't be relied on for which of its orbitals are filled.", "Where the asymmetry is near 1, Vzz's sign and axis say little.", "The remaining notes are on the crystal's structure and ground state.", "The magnetic order is undecided, since the lowest states are too close to rank with confidence.", "The gap depends on the order: in r²SCAN+rVV10 and on the same k-points, another state, with opposed spins and no net moment, has a gap that is 0.36 eV wider."]}, "run_times": {"this_property": ["r²SCAN+rVV10 single point with electric field gradients (8 atoms, 240 k-points, spin-polarised): 82 s on 16 vCPUs (Intel Xeon)."]}}